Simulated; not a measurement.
{"formula": "Rb2MoO3(SeO3)", "space_group": "Pnma", "property": "band gap", "method": {"name": "HSE06, without phonons or spin–orbit coupling, but for the values that name the coupling", "program": "dft"}, "notes": ["HSE06's band edges were sought on its k-mesh, at points where the ground state's bands lie at or near their edges, and where its own levels pointed to a narrower gap. So a place that symmetry doesn't fix is usually taken from those bands, and is only rough.", "Coordinates of k are in the reciprocal axes of the conventional cell."], "values": {"band_gap_eV": 4.45, "gap_type": "indirect", "valence_top_at": "near k = (0.33, 0.4, 0)", "conduction_bottom_at": "Γ", "least_direct_gap_eV": 4.52, "least_direct_gap_at": "Γ", "band_gap_with_spin_orbit_eV": 4.43}, "structure": {"cell": {"a": 7.811, "b": 6.204, "c": 14.424}, "sites": [["Rb", "4c", 0.1266, 0.25, 0.0328], ["Rb", "4c", 0.1578, 0.25, 0.2993], ["Mo", "4c", 0.1013, 0.25, 0.7691], ["Se", "4c", 0.0826, 0.25, 0.5623], ["O", "4c", 0.2578, 0.25, 0.4981], ["O", "4c", 0.329, 0.25, 0.7778], ["O", "8d", 0.0469, 0.0253, 0.8349], ["O", "8d", 0.1111, 0.0481, 0.6438]], "relaxed_in": "r²SCAN", "starting_structure": "a measured one from the Crystallography Open Database"}, "ground_state": {"method": "r²SCAN", "program": "dft", "energy_above_hull_meV_per_atom": 0, "band_gap_eV": 3.46, "magnetic_order": "none"}, "notes_on_the_results": {"notes": ["The gap with spin–orbit coupling is HSE06's, less the 0.02 eV that the coupling takes from the gap in r²SCAN on this structure."], "on_the_method": {"known_error": "In our tests on 35 oxides of early transition metals to which it gave over 4 eV, HSE06's gap was always wider than the measured one, mostly an edge of absorption, by 1.0 eV on average."}}, "run_times": {"this_property": ["HSE06 single point with band energies (40 atoms, 8 k-points, bands at 5 k-points): 40 s on 16 vCPUs (AMD EPYC).", "r²SCAN+SOC single point with band energies (40 atoms, 18 k-points, with a search for the band edges over many further k-points): 41 s on 16 vCPUs (AMD EPYC).", "Together these used 22 vCPU-minutes.", "Of these, the runs added for a study of the band edges with spin–orbit coupling (methods run: r²SCAN+SOC) used 11 vCPU-minutes.", "A calculation may also rest on runs that weren't added for it."]}}